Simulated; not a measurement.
{"fragment": "CH2CHCH", "formula": "C3H4", "face": "NiAl(100)", "about": "Part of a network of reactions for the thermal atomic layer deposition of NiAl on itself. The slab was cut from the crystal at rev-vdW-DF2's lattice (a = 2.881 Å), and is 8.6 Å thick, with its lowest 57% of atoms held and Al outermost. In rev-vdW-DF2 its surface energy is 26% above that of the lowest face that was tried, (110), at chemical potentials midway between those of the film's equilibria with its two neighbouring solids. In rev-vdW-DF2's tests of this slab with Cl, CO and an adatom, a finer k-mesh than the energies' moved an energy of adsorption by up to 0.02 eV (1.4%), a wider cell (where the site was the same) by 0.007 eV (0.4%), and more held layers by 0.03 eV (1.9%), where the percentages are of those energies' mean size.", "method": "Plane-wave PAW DFT. rev-vdW-DF2 made the structures and vibrations, from starts that learned potentials proposed, and r²SCAN+rVV10, optB88-vdW and RPBE are single points on those structures. optB88-vdW is close kin to rev-vdW-DF2, so their agreement shows little, and RPBE has no dispersion, so it binds large fragments too weakly. A star marks what is adsorbed. Each fragment is alone in its cell on a clean face, where a film that grows is crowded and rough. Energies are electronic, with no zero-point energy unless they say so. The slab is Al48Ni36, with its lowest 48 atoms held, in a cell of 1.00 nm² by 25 Å, with a dipole correction. Its k-mesh is 2×2 shifted for structures and 3×3 shifted for energies, which are extrapolated from a Gaussian smearing of 0.2 eV. Each energy had a search for lower electronic states. rev-vdW-DF2's also tested for a magnet, and the other methods have spin only where it found one. Free molecules and solids were relaxed in rev-vdW-DF2 too, in cells and meshes of their own, and each method has one cutoff for them and the slab. Atoms count as bonded within 1.22 times the sum of their covalent radii plus 0.1 Å, and hollows of different stacking aren't told apart. Wavenumbers are with the slab held still, so by the reduced mass the stretch of a bond to one of its atoms is too low, by up to about half where that atom is much the lighter.", "search": "The learned potential PET-MAD relaxed 112 starts, which were made by docking it at random sites. It then tried 64 changes to the lowest. Another learned potential relaxed 144 more starts. DFT relaxed 4 of the proposed structures.", "known_errors": ["Against 9 binding energies of H, O and small molecules on Ru, Rh and Ir, derived from measurements, the mean absolute error was 0.33 eV (29% of the mean size) in rev-vdW-DF2, 0.49 (43%) in r²SCAN+rVV10, 0.33 (29%) in optB88-vdW and 0.29 (25%) in RPBE. In rev-vdW-DF2, all of them were too strong. RPBE's error is mostly that of NH₃ and two alkanes, which it binds too weakly or not at all. In rev-vdW-DF2, 7 differences between them of over 0.2 eV (0.61 on average) were 25% off, and 100% had the right sign. So rev-vdW-DF2 missed our pass mark (0.2 eV and 25%, with differences under 50% off and 85% right in sign). Trends between faces are barely tested. No measured case had a halogen, a precursor or a large ligand, or was on Mo or a compound.", "A random 75 early fragments were searched again, about three times as hard and from another seed. In rev-vdW-DF2 that found a state over 0.1 eV lower (3% of a mean formation energy) in 6 of them, by at most 0.8 eV. The larger ones among them had had about 50 to 65 starts on PET-MAD, where later ones have 112."], "first_starts_that_became_something_else_on_PET-MAD": {"cyclo[CH2CHCH]*": 1}, "formation_energy_eV": {"reaction": "3 CH4(g) → CH2CHCH* + 4 H2(g)", "rev-vdW-DF2": 1.83, "r²SCAN+rVV10": 2.21, "optB88-vdW": 1.71, "RPBE": 2.8, "range": "1.09 eV, 51% of their mean size (0.50 eV without RPBE)", "signs": "agree"}, "in_rev-vdW-DF2": {"bonded": "C to 2 Al; C to 1 Al (×2)", "bonds_to_the_slab_Å": {"C1–Al(s)": [1.99, 2.05], "C3–Al(s)": [2.08], "C5–Al(s)": [2.0]}, "own_bonds_Å": {"C1–H2": 1.11, "C1–C3": 1.54, "C3–H4": 1.11, "C3–C5": 1.54, "C5–H6": 1.1, "C5–H7": 1.11}, "bader_charge_e": -2.56, "bader_charges_e": {"C1": -1.3, "H2": 0.0, "C3": -0.57, "H4": -0.01, "C5": -0.64, "H6": -0.03, "H7": -0.01}, "work_function_eV": {"clean": 4.22, "with_it": 4.34}, "largest_move_of_a_slab_atom_Å": 0.24, "poses_and_their_eV_above_it_on_the_structures_mesh": [["C to 2 Al; C to 1 Al (×2)", 0.0], ["C to 2 Al; C to 1 Al (×2)", 0.08], ["C to 2 Al; C to 1 Al", 0.2], ["C to 1 Al (×2)", 0.34]], "structure_Å": "C1 0.00 0.00 1.51; H2 0.47 -0.41 2.42; C3 -1.10 1.04 1.81; H4 -0.80 1.65 2.68; C5 -2.47 0.38 2.01; H6 -3.21 1.08 2.44; H7 -2.41 -0.50 2.67; Al(s) 1.18 0.71 0.07; Al(s) -0.44 -1.46 0.13; Al(s) -1.27 2.27 0.13; Al(s) -2.96 -0.05 0.12"}, "run_times": ["a search for a fragment's poses with the learned potential PET-MAD (91 atoms): 508 s on 16 vCPUs (Intel Xeon).", "relaxations with a learned potential, and not DFT (91 atoms): 29 s on one shared H100.", "rev-vdW-DF2 relaxation of a slab, 5 runs (84 to 91 atoms): 53 to 120 s each on 16 vCPUs (AMD EPYC, Intel Xeon).", "rev-vdW-DF2 single point on a slab, with a search for lower electronic states, 3 runs (84 to 91 atoms): 25 to 516 s each on 16 vCPUs (AMD EPYC, Intel Xeon).", "r²SCAN+rVV10 single point on a slab, with a search for lower electronic states, 2 runs (84 to 91 atoms): 150 to 214 s each on 16 vCPUs (Intel Xeon).", "optB88-vdW single point on a slab, with a search for lower electronic states, 2 runs (84 to 91 atoms): 37 to 69 s each on 16 vCPUs (AMD EPYC, Intel Xeon).", "RPBE single point on a slab, with a search for lower electronic states, 2 runs (84 to 91 atoms): 58 to 69 s each on 16 vCPUs (Intel Xeon).", "rev-vdW-DF2 force constants of an adsorbate by finite differences in the DFT code, 2 runs (91 atoms): 251 to 445 s each on 16 vCPUs (AMD EPYC, Intel Xeon)."]}